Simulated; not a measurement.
{"material": "amorphous Be₀.₉Si₀.₁O₁.₁ on Si", "family": "amorphous insulators on silicon, germanium and other cubic channels", "design": {"channel": "Si", "host": "Be", "guest": "Si", "share": 0.1, "nitrogen": 0}, "what": "band alignment of amorphous Be₀.₉Si₀.₁O₁.₁ and Si(001), as the mean of 10 stacks", "method": "A stack is periodic, with two abrupt interfaces on Si(001), and has no native oxide, interlayer, hydrogen or fixed charge. The insulator has just enough extra anions to take the electrons of the faces' cut bonds. The insulator was melted and quenched between the faces by the learned potential PET-MAD, with every mass set to 25 u, under restraints that keep the channel whole, its back bonds free of anions, the anions apart and the film unpolarised. Then r²SCAN relaxed it for up to about eight steps at one k-point, with the channel's inner planes held, and lined up the two sides by the potentials at their atoms. The insulator's edges are medians over 6 cells of the glass alone, which PET-MAD quenched and r²SCAN relaxed. They are from PBE0 with 1/ε∞ of exact exchange, in one snapshot of PET-MAD's zero-point and 300 K vibrations. The channel's edges are HSE06's at r²SCAN's lattice, with the valence edge raised as spin–orbit coupling raises r²SCAN's. The code is our DFT code, but for the channel's lattice and spin–orbit shift and the glass's ε∞, which are VASP's. The optical permittivity is from r²SCAN in VASP.", "check_against_measurements": {"summary": "This method failed its check, against internal photoemission from one group on 12 channels and photoemission from seven groups on silicon. Between channels, a change in the insulator's conduction edge over the channel's valence edge was 0.68 eV off (root mean square), where 0.5 was allowed and predicting no change gives 0.70. A change of insulator was 0.69 eV off for electrons, against 0.64, and 0.87 for holes, against 0.92. Without silica, both were about twice as far off as predicting no change. Against internal photoemission, the conduction edges of insulators other than silica lay 0.5 eV too low on silicon, on average, and 0.5 eV too high on germanium. Barriers for holes were 0.7 eV too high on average, and Al₂O₃'s and HfO₂'s on silicon 0.9 to 2.3 eV too high. Nine of the alloy channels weren't compared, SiGe among them. The channel's gap, which the barrier for electrons subtracts, is unchecked, as are the density, the permittivity and the bonds.", "properties": {}}, "caveats": ["The potential feels no long-range field, and it sets where the ions near the interface end up, and so the interface's dipole. Melting eight pairs again in r²SCAN moved their mean barriers by up to 0.7 eV, and the standard errors leave that out.", "A stack has a gap if r²SCAN gives it over 0.3 eV at its one k-point. The others are averaged in, and the mean is unsound if they are the majority.", "By our own rule, a cell is partly crystallised if its cations' strongest Bragg peak is over half a perfect crystal's. Glassy ones have 0.15 to 0.4 of it, and some lie between.", "The hybrid's gaps of these glasses can miss those of real films by about 2 eV either way. Silica's is 9.9 eV against a measured 8.9 (Afanas'ev and Stesmans, 2000)."], "percent_of_stacks_with_a_gap": 100.0, "channel_gap_ev": 1.117, "values": {"electron_barrier_ev": 2.328, "hole_barrier_ev": 5.038, "insulator_gap_ev": 8.483, "density_g_cm3": 2.351, "optical_permittivity": 2.562}, "standard_errors_of_sampling": {"electron_barrier_ev": 0.191, "hole_barrier_ev": 0.2, "insulator_gap_ev": 0.087, "density_g_cm3": 0.03, "optical_permittivity": 0.021}, "standard_deviation_between_stacks_ev": 0.573, "with_the_glass_edges_from": {"r2scan": {"electron_barrier_ev": 1.454, "hole_barrier_ev": 2.852}, "hse06": {"electron_barrier_ev": 1.715, "hole_barrier_ev": 3.724}, "dielectric_dependent_pbe0_at_rest": {"electron_barrier_ev": 2.496, "hole_barrier_ev": 5.15}}, "partly_crystallised_but_counted_with_the_rest": {"stacks": "0 of 10", "cells_of_the_glass": "0 of 6"}, "definitions": "The barrier for holes is the channel's valence edge less the insulator's, and that for electrons is the insulator's conduction edge less the channel's. By our own rule, the glass's valence edge passes over one filled level for every 20 anions, which in oxides usually puts it 0.2 to 0.7 eV under the highest, and with nitrogen can put it further. Its conduction edge passes over up to as many empty levels that are spread over fewer than ten atoms.", "run_times": ["r²SCAN and HSE06 on the channel's crystal in our DFT code (8 atoms): 26 s on 16 vCPUs (Intel Xeon).", "melt, quench and vibrations of the glass with PET-MAD, 6 runs (145 atoms): 2,583 to 5,007 s each on 4 vCPUs (AMD EPYC).", "r²SCAN relaxation of the glass in our DFT code, 6 runs (145 atoms): 66 to 202 s each on 16 vCPUs (AMD EPYC).", "levels of the glass in our DFT code, once with HSE06 and twice with dielectric-dependent PBE0, 6 runs (145 atoms): 202 to 421 s each on 16 vCPUs (AMD EPYC, Intel Xeon).", "melt and quench of the insulator on the channel with PET-MAD, 10 runs (264 atoms): 854 to 2,635 s each on 16 vCPUs (AMD EPYC, Intel Xeon).", "r²SCAN relaxation of the stack in our DFT code, 10 runs (264 atoms): 91 to 209 s each on 16 vCPUs (AMD EPYC, Intel Xeon)."]}